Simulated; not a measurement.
{"formula": "Hf2TiPd4As4", "space_group": "Pm", "property": "Bader charges", "method": {"name": "r²SCAN, with Bader's analysis of the density", "program": "our DFT code", "known_error": "In our tests on over 100 crystals, our DFT code's and VASP's mean charges of an element differed by 0.01 e in the median, and by about 0.3 e at most, in perchlorates, where our DFT code's match a calculation with all the electrons."}, "notes": ["Sites are numbered by element in the order of the structure's list, and are given only where an element's atoms differ by 0.05 e or more.", "A Bader charge is not an oxidation state: in a salt it's usually smaller, and in an alloy it also counts how the atoms share the space.", "Our own script averages the atoms' charges, and gives any maximum of the density on a bond between two like atoms of a non-metal or metalloid to those atoms.", "Electrons between the atoms, as in an electride, count as an atom's unless the density has a maximum there.", "The values leave out spin–orbit coupling."], "structure": {"cell": {"a": 6.578, "b": 3.856, "c": 7.632, "beta": 90.94}, "sites": [["Hf", "1a", 0, 0, 0], ["Hf", "1a", 0.4977, 0, 0.1342], ["Ti", "1b", 0.5801, 0.5, 0.5099], ["Pd", "1a", 0.4144, 0, 0.7583], ["Pd", "1a", 0.9033, 0, 0.3833], ["Pd", "1b", 0.1936, 0.5, 0.2594], ["Pd", "1b", 0.6811, 0.5, 0.8834], ["As", "1a", 0.3087, 0, 0.449], ["As", "1a", 0.8122, 0, 0.6916], ["As", "1b", 0.2713, 0.5, 0.9333], ["As", "1b", 0.7835, 0.5, 0.2027]], "relaxed_in": "r²SCAN", "starting_structure": "a calculated one from the Open Quantum Materials Database"}, "values": {"mean_charges_e": {"Hf": 1.73, "Ti": 1.51, "Pd": -0.45, "As": -0.79}, "charges_of_unlike_sites_e": {"Pd1": -0.38, "Pd2": -0.34, "Pd3": -0.52, "Pd4": -0.55, "As1": -0.73, "As2": -0.57, "As3": -0.87, "As4": -1.0}, "mean_basin_volumes_Å3": {"Hf": 13.6, "Ti": 10.9, "Pd": 18.0, "As": 20.8}}, "ground_state": {"method": "r²SCAN", "program": "our DFT code", "energy_above_hull_meV_per_atom": 27, "magnetic_order": "none"}, "run_times": {"this_property": ["Our DFT code, r²SCAN single point with Bader charges (11 atoms, 448 k-points): 40 s on 16 vCPUs (Intel Xeon)."]}}